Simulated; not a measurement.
{"formula": "CaCo2Mn4O12", "space_group": "P1", "property": "band gap and magnetic moments under pressure", "method": {"name": "r²SCAN+U+rVV10 (U = 2.3 eV on Co and 1.7 eV on Mn), from cells of slightly less and more volume with the shape and atoms relaxed, at 0 K", "program": "dft", "known_error": "In our tests of r²SCAN on nine mostly stiff crystals without moments, the gap's dE/d ln V was on average 1.0 eV from the measured one and its dE/dP 7 meV per GPa, though a soft crystal's error per GPa can be many times that, and those tests say nothing of a magnet's slopes."}, "notes": ["Its molecules, chains or layers are only weakly bound to one another, so the modulus, and any slope per GPa, is rough.", "The remaining notes are on the crystal's structure and ground state.", "In our tests on oxides, the gap in r²SCAN with a U missed measured ones by 0.5 eV on average, and was about as often too wide as too narrow.", "r²SCAN+U+rVV10 can choose the wrong magnetic order, or give one to a crystal that really has none."], "caution": "The crystal's structure or ground state is in some doubt; see the notes after the results.", "structure": {"cell": {"a": 4.897, "b": 4.9, "c": 10.028, "alpha": 80.64, "beta": 84.84, "gamma": 59.98}, "sites": [["Ca", "1a", 0.0059, 0.0043, -0.0018], ["Co", "1a", 0.3348, 0.7696, 0.7226], ["Co", "1a", 0.6769, 0.9152, 0.2735], ["Mn", "1a", 0.0118, 0.2484, 0.2783], ["Mn", "1a", 0.3464, 0.579, 0.2783], ["Mn", "1a", 0.6653, 0.1059, 0.718], ["Mn", "1a", 0.9998, 0.4408, 0.718], ["O", "1a", 0.0167, 0.615, 0.1722], ["O", "1a", 0.0092, 0.8842, 0.3704], ["O", "1a", 0.3359, 0.4685, 0.6253], ["O", "1a", 0.3278, 0.0742, 0.8239], ["O", "1a", 0.3399, 0.9478, 0.1716], ["O", "1a", 0.3424, 0.2174, 0.3709], ["O", "1a", 0.6695, 0.802, 0.6253], ["O", "1a", 0.6718, 0.3974, 0.8246], ["O", "1a", 0.6839, 0.2804, 0.1723], ["O", "1a", 0.6759, 0.5506, 0.3709], ["O", "1a", 1.0023, 0.1355, 0.6258], ["O", "1a", 0.9951, 0.7417, 0.824]], "relaxed_in": "r²SCAN+U+rVV10 (U = 2.3 eV on Co and 1.7 eV on Mn)", "starting_structure": "a calculated one from the Alexandria database"}, "values": {"gap_slope_with_pressure_meV_per_GPa": -17.2, "gap_slope_with_log_volume_eV": 1.21, "least_direct_gap_slope_with_log_volume_eV": 1.19, "log_moment_slope_with_log_volume": 0.22, "hydrostatic_bulk_modulus_GPa": 70.0}, "ground_state": {"method": "r²SCAN+U+rVV10", "program": "dft", "energy_above_hull_meV_per_atom": 56, "band_gap_eV": 2.05, "magnetic_order": "ferromagnetic", "kind_of_order_is_decided_in_this_method": false}, "notes_on_the_results": {"notes": ["With 2% less and more volume (steps of 0.02 in ln V), and the shape and atoms relaxed, in the same magnetic order, the pressure changes by +1.61 and −1.19 GPa, which is a bulk modulus of 70.0 GPa. Each 1% of volume changes a by 0.11%, b by 0.11% and c by 0.75%, and the angles too.", "The r²SCAN+U+rVV10 gap changes by −22 meV when squeezed and by +26 meV when stretched, so dE/d ln V is 1.21 eV and dE/dP is −17.2 meV per GPa.", "The least direct gap changes by −22 meV when squeezed and by +26 meV when stretched, so its dE/d ln V is 1.19 eV and its dE/dP is −17.1 meV per GPa.", "The integral of the spin density's size, which is 0.70 μB per atom, changes by −0.39% when squeezed and by +0.47% when stretched, so d ln m/d ln V is 0.22. The net moment doesn't change.", "The remaining notes are on the crystal's structure and ground state.", "The crystal's relaxation moved far from the starting structure.", "The magnetic order is undecided, since the lowest states are too close to rank with confidence."]}, "run_times": {"this_property": ["r²SCAN+U+rVV10 relaxation in a fixed cell, 11 runs (19 atoms, 192 k-points, spin-polarised): from 4.4 min (1 step) to 10 min (4 steps) on 16 vCPUs (Intel Xeon), summing to 68 min.", "r²SCAN+U+rVV10 single point with band energies, 3 runs (19 atoms, 192 k-points, spin-polarised): from 1.8 min (bands at 94 k-points) to 3.8 min (bands at 93 k-points) on 16 vCPUs (Intel Xeon), summing to 7.3 min.", "Together these used 20 vCPU-hours."]}}